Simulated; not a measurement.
{"formula": "MgZnGeO4", "space_group": "P4_122", "property": "phonon spectrum", "method": {"name": "harmonic phonons by finite displacements in r²SCAN", "program": "The DFT code for the forces and phonopy 4.13 for the interpolation, with our own scripts for the force constants and sums", "known_error": "In our tests of r²SCAN on insulators without moments, the highest optical frequency at Γ, without any longitudinal shift, was typically 1.3% from the measured one (91 crystals) and the entropy at 298 K 1.2% (62), with nine in ten within about 6 and 4%, but one soft polar mode was 30% too low."}, "notes": ["The force constants are from frozen waves at 6 distinct wavevectors, on a superlattice that is at least 11 Å across.", "The LO–TO splitting is from Born charges and ε∞ found by perturbation theory with r²SCAN.", "The optical frequencies at Γ are without the shift of the longitudinal modes.", "The sums over the modes are given whether or not the crystal survives to each temperature, and leave out anharmonicity and thermal expansion.", "An instability between the calculated wavevectors could be missed, as could a weak one to a uniform strain.", "The Debye temperature is that of a Debye spectrum with the same mean frequency, and can lie far from the usual one, which rests on the sound waves.", "The dispersion's lines are in the reciprocal axes of the conventional cell, and run from Γ up to the wave that doubles the primitive cell. A point with * is interpolated, which is least sure for the lowest branches, and can make a real mode imaginary. At ζ = 0 the longitudinal modes have their shift for that direction.", "The remaining notes are on the crystal's structure and ground state.", "The gap in r²SCAN is typically 20 to 30% too narrow, by our tests."], "caution": "The crystal's structure or ground state is in some doubt; see the notes after the results.", "structure": {"cell": {"a": 5.86, "c": 8.291}, "sites": [["Mg", "4a", 0, 0.2515, 0], ["Zn", "4b", 0.5, 0.2509, 0], ["Ge", "4c", 0.2478, 0.2478, 0.375], ["O", "8d", 0.0015, 0.2467, 0.2491], ["O", "8d", 0.2468, 0.5022, 0.0027]], "relaxed_in": "r²SCAN", "starting_structure": "a calculated one from the Open Quantum Materials Database"}, "values": {"has_imaginary_modes": false, "highest_frequency_cm-1": 787, "optical_frequencies_at_gamma_cm-1": [118, 128, 128, 133, 133, 140, 170, 171, 177, 177, 179, 194, 198, 198, 203, 203, 204, 208, 220, 220, 224, 253, 282, 282, 295, 300, 300, 303, 313, 313, 319, 319, 319, 323, 323, 340, 342, 350, 362, 376, 376, 378, 394, 400, 400, 403, 412, 414, 414, 414, 440, 450, 450, 459, 459, 467, 499, 500, 500, 500, 501, 504, 504, 510, 514, 644, 644, 647, 650, 650, 652, 652, 653, 659, 664, 732, 732, 746, 762, 762, 764], "highest_longitudinal_frequency_at_gamma_cm-1": 784, "frequencies_at_zone_boundary_cm-1": {"Z": [84, 84, 85, 85, 126, 126, 129, 129, 153, 153, 159, 159, 187, 187, 191, 191, 196, 196, 198, 198, 212, 212, 221, 221, 259, 259, 295, 295, 304, 304, 311, 311, 331, 331, 336, 336, 351, 351, 355, 355, 358, 358, 366, 366, 383, 383, 393, 393, 398, 398, 411, 411, 426, 426, 440, 440, 484, 484, 489, 489, 491, 491, 498, 498, 512, 512, 517, 517, 647, 647, 647, 647, 655, 655, 655, 655, 690, 690, 745, 745, 754, 754, 780, 780], "X": [99, 105, 112, 118, 125, 131, 135, 142, 148, 164, 166, 171, 183, 185, 188, 189, 195, 201, 207, 209, 217, 229, 230, 235, 249, 273, 297, 305, 308, 317, 318, 329, 330, 332, 335, 336, 339, 344, 346, 348, 353, 358, 362, 371, 377, 381, 395, 397, 402, 404, 412, 415, 421, 433, 439, 442, 473, 478, 479, 487, 487, 497, 502, 506, 512, 512, 514, 524, 644, 646, 648, 649, 652, 656, 657, 658, 706, 708, 740, 746, 746, 753, 772, 787], "R": [111, 111, 112, 112, 118, 118, 128, 128, 139, 139, 166, 166, 177, 177, 192, 192, 202, 202, 216, 216, 235, 235, 239, 239, 264, 264, 282, 282, 315, 315, 319, 319, 335, 335, 336, 336, 344, 344, 352, 352, 366, 366, 377, 377, 386, 386, 393, 393, 400, 400, 404, 404, 409, 409, 433, 433, 474, 474, 479, 479, 502, 502, 508, 508, 511, 511, 521, 521, 647, 647, 649, 649, 651, 651, 658, 658, 711, 711, 721, 721, 758, 758, 784, 784], "M": [122, 123, 126, 126, 136, 136, 149, 156, 165, 172, 172, 177, 180, 196, 198, 198, 199, 216, 216, 219, 222, 233, 233, 244, 255, 271, 271, 292, 304, 309, 309, 310, 319, 319, 321, 339, 344, 349, 353, 353, 381, 382, 385, 385, 388, 395, 395, 402, 408, 408, 415, 425, 434, 442, 447, 447, 452, 459, 459, 465, 488, 498, 498, 508, 513, 513, 513, 516, 640, 644, 644, 648, 654, 659, 659, 665, 731, 732, 732, 732, 753, 762, 762, 773], "A": [129, 129, 131, 131, 136, 136, 156, 156, 170, 170, 175, 175, 176, 176, 185, 185, 203, 203, 216, 216, 227, 227, 245, 245, 276, 276, 286, 286, 314, 314, 319, 319, 321, 321, 333, 333, 339, 339, 347, 347, 370, 370, 371, 371, 385, 385, 403, 403, 409, 409, 413, 413, 445, 445, 447, 447, 454, 454, 473, 473, 493, 493, 501, 501, 511, 511, 519, 519, 647, 647, 648, 648, 655, 655, 655, 655, 731, 731, 736, 736, 754, 754, 768, 768]}, "dispersion_cm-1": {"(ζ, 0, 0)": {"ζ = 0": [0, 0, 0, 118, 128, 128, 133, 133, 140, 170, 171, 177, 179, 179, 194, 198, 202, 203, 204, 206, 208, 220, 221, 224, 253, 282, 282, 295, 300, 300, 303, 313, 313, 319, 319, 320, 323, 340, 341, 342, 350, 362, 376, 378, 394, 400, 400, 403, 408, 412, 414, 414, 440, 440, 450, 459, 459, 467, 477, 499, 500, 500, 500, 501, 504, 510, 512, 514, 644, 644, 647, 650, 651, 652, 653, 659, 664, 731, 732, 747, 760, 762, 764, 784], "ζ = 1/4*": [52, 63, 106, 121, 125, 131, 133, 142, 149, 154, 168, 176, 179, 181, 184, 188, 199, 201, 205, 211, 217, 222, 225, 240, 250, 283, 293, 301, 302, 306, 312, 313, 318, 324, 326, 331, 337, 338, 345, 351, 351, 357, 366, 378, 380, 388, 392, 405, 407, 408, 410, 416, 428, 440, 445, 456, 464, 465, 485, 488, 494, 501, 503, 505, 508, 509, 510, 520, 645, 645, 649, 651, 651, 654, 656, 661, 670, 728, 737, 745, 752, 760, 766, 786], "ζ = 1/2": [99, 105, 112, 118, 125, 131, 135, 142, 148, 164, 166, 171, 183, 185, 188, 189, 195, 201, 207, 209, 217, 229, 230, 235, 249, 273, 297, 305, 308, 317, 318, 329, 330, 332, 335, 336, 339, 344, 346, 348, 353, 358, 362, 371, 377, 381, 395, 397, 402, 404, 412, 415, 421, 433, 439, 442, 473, 478, 479, 487, 487, 497, 502, 506, 512, 512, 514, 524, 644, 646, 648, 649, 652, 656, 657, 658, 706, 708, 740, 746, 746, 753, 772, 787]}, "(ζ, ζ, 0)": {"ζ = 0": [0, 0, 0, 118, 128, 128, 133, 133, 140, 170, 171, 177, 179, 179, 194, 198, 202, 203, 204, 206, 208, 220, 221, 224, 253, 282, 282, 295, 300, 300, 303, 313, 313, 319, 319, 320, 323, 340, 341, 342, 350, 362, 376, 378, 394, 400, 400, 403, 408, 412, 414, 414, 440, 440, 450, 459, 459, 467, 477, 499, 500, 500, 500, 501, 504, 510, 512, 514, 644, 644, 647, 650, 651, 652, 653, 659, 664, 731, 732, 747, 760, 762, 764, 784], "ζ = 1/4*": [84, 85, 124, 129, 130, 137, 139, 151, 153, 158, 165, 174, 177, 187, 188, 190, 195, 201, 204, 209, 217, 220, 237, 238, 251, 284, 289, 300, 300, 310, 314, 314, 319, 330, 332, 334, 342, 343, 349, 360, 363, 365, 366, 370, 376, 389, 390, 398, 403, 407, 414, 419, 426, 439, 448, 450, 455, 465, 487, 489, 491, 500, 500, 504, 506, 511, 514, 520, 643, 646, 649, 650, 652, 652, 659, 661, 687, 733, 733, 745, 754, 759, 761, 782], "ζ = 1/2": [122, 123, 126, 126, 136, 136, 149, 156, 165, 172, 172, 177, 180, 196, 198, 198, 199, 216, 216, 219, 222, 233, 233, 244, 255, 271, 271, 292, 304, 309, 309, 310, 319, 319, 321, 339, 344, 349, 353, 353, 381, 382, 385, 385, 388, 395, 395, 402, 408, 408, 415, 425, 434, 442, 447, 447, 452, 459, 459, 465, 488, 498, 498, 508, 513, 513, 513, 516, 640, 644, 644, 648, 654, 659, 659, 665, 731, 732, 732, 732, 753, 762, 762, 773]}, "(0, 0, ζ)": {"ζ = 0": [0, 0, 0, 118, 128, 128, 133, 133, 142, 170, 171, 177, 177, 182, 195, 198, 198, 203, 203, 204, 208, 220, 220, 224, 259, 282, 282, 295, 300, 300, 304, 313, 313, 319, 319, 319, 323, 323, 342, 350, 361, 376, 376, 378, 389, 394, 400, 400, 403, 412, 414, 414, 425, 450, 450, 459, 459, 467, 492, 499, 500, 500, 500, 501, 504, 504, 510, 514, 644, 644, 647, 650, 650, 652, 652, 659, 664, 732, 732, 747, 762, 762, 764, 782], "ζ = 1/4*": [45, 45, 72, 111, 116, 126, 129, 132, 146, 159, 168, 177, 184, 185, 193, 194, 196, 197, 202, 208, 212, 213, 214, 224, 257, 268, 291, 292, 300, 304, 309, 312, 321, 324, 326, 327, 333, 341, 343, 347, 363, 373, 375, 377, 380, 390, 394, 397, 401, 409, 417, 418, 420, 423, 442, 458, 474, 476, 490, 491, 495, 495, 498, 503, 507, 512, 513, 516, 645, 645, 649, 650, 653, 653, 653, 658, 668, 715, 744, 746, 750, 761, 774, 782], "ζ = 1/2": [84, 84, 85, 85, 126, 126, 129, 129, 153, 153, 159, 159, 187, 187, 191, 191, 196, 196, 198, 198, 212, 212, 221, 221, 259, 259, 295, 295, 304, 304, 311, 311, 331, 331, 336, 336, 351, 351, 355, 355, 358, 358, 366, 366, 383, 383, 393, 393, 398, 398, 411, 411, 426, 426, 440, 440, 484, 484, 489, 489, 491, 491, 498, 498, 512, 512, 517, 517, 647, 647, 647, 647, 655, 655, 655, 655, 690, 690, 745, 745, 754, 754, 780, 780]}}, "density_of_states": {"bin_width_cm-1": 40, "percent_of_modes": [0, 1, 3, 8, 9, 7, 3, 7, 11, 9, 8, 4, 11, 1, 0, 0, 10, 1, 5, 2]}, "mean_frequency_cm-1": 389, "mean_frequency_by_element_cm-1": {"Mg": 349, "Zn": 184, "Ge": 295, "O": 474}, "debye_temperature_of_the_mean_frequency_K": 746, "widest_gap_cm-1": 116, "branch_groups": [{"branches": 68, "range_cm-1": [0, 524], "kinetic_energy_percent": {"O": 50, "Zn": 18, "Mg": 17, "Ge": 15}}, {"branches": 16, "range_cm-1": [640, 787], "kinetic_energy_percent": {"O": 88, "Ge": 11}}], "zero_point_energy_meV_per_atom": 72.4, "vibrational_free_energy_meV_per_atom": {"50 K": 72, "100 K": 71, "200 K": 65, "298 K": 51, "600 K": -25, "1000 K": -181}, "vibrational_entropy_J_per_K_mol_atoms": {"50 K": 0.6, "100 K": 3.1, "200 K": 10.0, "298 K": 16.5, "600 K": 31.2, "1000 K": 43.2}, "isochoric_heat_capacity_J_per_K_mol_atoms": {"50 K": 1.6, "100 K": 6.2, "200 K": 14.1, "298 K": 18.4, "600 K": 22.9, "1000 K": 24.2}, "isochoric_specific_heat_at_298_K_J_per_g_K": 0.569, "mean_on_site_force_constant_N_per_m": {"Mg": 192, "Zn": 156, "Ge": 522, "O": 239}, "rms_displacement_along_one_axis_at_298_K_Å": {"Mg": 0.068, "Zn": 0.073, "Ge": 0.055, "O": 0.069}, "rms_displacement_along_one_axis_at_0_K_Å": {"Mg": 0.048, "Zn": 0.04, "Ge": 0.033, "O": 0.052}, "rms_displacement_by_axis_at_298_K_Å": {"Mg": {"c": 0.068, "perpendicular to c": 0.068}, "Zn": {"c": 0.073, "perpendicular to c": 0.072}, "Ge": {"c": 0.056, "perpendicular to c": 0.055}, "O": {"c": 0.069, "perpendicular to c": 0.069}}}, "ground_state": {"method": "r²SCAN", "program": "dft", "energy_above_hull_meV_per_atom": 33, "magnetic_order": "none"}, "notes_on_the_results": {"notes": ["The zone's boundary is listed only where a wave doubles the cell. The softest mode there has 39% of its kinetic energy on Zn, 30% on Ge and 23% on O, and moves the atoms mostly perpendicular to c. Zn moves furthest.", "The remaining notes are on the crystal's structure and ground state.", "The crystal lies 33 meV per atom above another structure of this formula, one from OQMD in space group P4_122 too but with its atoms arranged differently."]}, "run_times": {"this_property": ["r²SCAN single point (28 atoms, 64 k-points): 41 s on 4 vCPUs (Intel Xeon).", "r²SCAN single point, 100 runs: from 9 s (28 atoms, 64 k-points) to 63 s (56 atoms, 32 k-points) on 16 vCPUs, summing to 58 min.", "r²SCAN DFPT permittivity and Born charges with their ground state (28 atoms, 64 k-points, further k-points of its own for the field's response): 41 s on 16 vCPUs (Intel Xeon).", "phonopy, phonon spectrum and thermal properties from given force constants (28 atoms): 5 s on 4 vCPUs (AMD EPYC).", "phonopy, phonon density of states from given force constants (28 atoms): 3 s on 4 vCPUs (AMD EPYC).", "phonopy, phonon dispersion from given force constants (28 atoms): 2 s on 4 vCPUs (AMD EPYC).", "Together these used 16 vCPU-hours."]}}